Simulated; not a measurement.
{"formula": "Y4Ga2Ge5", "space_group": "P2/m", "property": "electric field gradients and quadrupole couplings", "method": {"name": "r²SCAN", "program": "dft", "known_error": "In our tests on 74 crystals, 83 quadrupole couplings of various elements lay typically 10% from the measured ones, and within 25% four times in five, though small ones can be far off."}, "notes": ["The gradients are for atoms at rest. Vzz is the tensor's principal value of largest size. A coupling is the size of eQVzz/h, for the isotope's tabulated quadrupole moment Q (Stone, IAEA, INDC(NDS)-0833, 2021). A site's number counts its element's sites in the structure's order."], "caution": "Some of these results are doubtful; see the notes after them.", "values": {"sites": {"Y1": {"Vzz_1e21_V_per_m2": -3.04, "asymmetry": 0.84}, "Y2": {"Vzz_1e21_V_per_m2": -1.68, "asymmetry": 0.25}, "Ga": {"Vzz_1e21_V_per_m2": 3.12, "asymmetry": 0.65, "Vzz_axis": "at 86° to its shortest bond (to Ga)", "isotope": "69Ga", "quadrupole_coupling_size_MHz": 12.9, "highest_NQR_line_MHz": 6.88}, "Ge1": {"Vzz_1e21_V_per_m2": 21.3, "asymmetry": 0.84, "isotope": "73Ge", "quadrupole_coupling_size_MHz": 101, "highest_NQR_line_MHz": 15.8}, "Ge2": {"Vzz_1e21_V_per_m2": 10.8, "asymmetry": 0.88, "isotope": "73Ge", "quadrupole_coupling_size_MHz": 51.2, "highest_NQR_line_MHz": 7.97}, "Ge3": {"Vzz_1e21_V_per_m2": -8.22, "asymmetry": 0.48, "isotope": "73Ge", "quadrupole_coupling_size_MHz": 39.0, "highest_NQR_line_MHz": 6.37}}}, "structure": {"cell": {"a": 6.913, "b": 4.177, "c": 8.085, "beta": 90.3}, "sites": [["Y", "2m", 0.2505, 0, 0.3793], ["Y", "2m", 0.2629, 0, 0.8706], ["Ga", "2n", 0.4108, 0.5, 0.6278], ["Ge", "1b", 0, 0.5, 0], ["Ge", "2n", 0.0544, 0.5, 0.6555], ["Ge", "2n", 0.3833, 0.5, 0.1207]], "relaxed_in": "r²SCAN", "starting_structure": "a calculated one from the Alexandria database"}, "ground_state": {"method": "r²SCAN", "program": "dft", "energy_above_hull_meV_per_atom": 0, "magnetic_order": "none"}, "notes_on_the_results": {"notes": ["By Löwdin's projections, Ga's p orbital along the axis of Vzz holds 0.73 electrons, and the two across it 0.85 each on average. These counts move charge from anions to cations, so they compare only between sites with like neighbours, and to about 0.03 electron. In our tests an imbalance of under 0.2 electron followed the gradient poorly.", "At Y1, Y2, Ge1, Ge2 and Ge3, a coarser mesh of k-points may change the gradient by up to a quarter, or by 0.04 × 10²¹ V/m² where it is small.", "Where the asymmetry is near 1, Vzz's sign and axis say little."]}, "run_times": {"this_property": ["r²SCAN single point with electric field gradients, 2 runs (11 atoms): 11 s (360 k-points) and 20 s (792 k-points) on 16 vCPUs (AMD EPYC).", "r²SCAN single point (11 atoms, 360 k-points): 16 s on 16 vCPUs (AMD EPYC).", "Together these used 13 vCPU-minutes."]}}